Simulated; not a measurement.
{"formula": "Fe7Se8", "space_group": "P3_121", "property": "effective masses", "method": {"name": "r²SCAN without spin–orbit coupling or phonons, as the bare bands' conductivity masses, averaged over each edge's carriers at 300 K", "program": "The DFT code and BoltzTraP2 26.3.1", "known_error": "We have no test on magnets, whose masses depend strongly on the functional."}, "notes": ["A carrier's mass is the harmonic mean over directions.", "The distance to the next band is the least at one k-point, among the states within 0.1 eV of the edge.", "A density-of-states mass is that of one band with both spins which would hold as many carriers.", "The moments are held in their order, which a real crystal may have lost at 300 K. Another order, even of nearly the same energy, can halve or double a heavy mass.", "The remaining notes are on the crystal's structure and ground state.", "r²SCAN's large moments can open a gap in a chalcogenide or pnictide of Fe, Co or Ni that is really a metal, as FeSe is, though a real gap may also be over twice as wide.", "r²SCAN can choose the wrong magnetic order, or give one to a crystal that really has none."], "caution": "Some of these results are doubtful; see the notes after them.", "structure": {"cell": {"a": 7.275, "c": 18.036}, "sites": [["Fe", "3a", -0.0631, 0, "1/3"], ["Fe", "3a", 0.5308, 0, "1/3"], ["Fe", "3b", -0.0238, 0, "5/6"], ["Fe", "6c", 0.0053, 0.4695, 0.005], ["Fe", "6c", -0.0039, 0.4607, 0.4992], ["Se", "6c", 0.1768, 0.339, 0.0957], ["Se", "6c", 0.1742, 0.3279, 0.4122], ["Se", "6c", 0.1726, 0.3312, 0.746], ["Se", "6c", 0.3388, 0.67, 0.2517]], "relaxed_in": "r²SCAN", "starting_structure": "one from the Crystallography Open Database, whose cell is measured, but whose atoms' places may be assumed or poorly refined"}, "values": {"electron_mass_mₑ": 2.1, "electron_masses_by_direction_mₑ": {"in the ab plane": 1.5, "along c": 13}, "electron_density_of_states_mass_mₑ": 1.7, "effective_density_of_conduction_states_at_300_K_per_cm3": 5.5e+19, "conduction_bottom_at": "Γ", "distance_to_the_next_conduction_band_of_its_spin_eV": 0.0, "distance_to_the_conduction_bottom_of_the_other_spin_eV": 0.13, "hole_mass_mₑ": 2.5, "hole_masses_by_direction_mₑ": {"in the ab plane": 3.3, "along c": 1.6}, "hole_density_of_states_mass_mₑ": 4.0, "effective_density_of_valence_states_at_300_K_per_cm3": 2e+20, "valence_top_at": "Γ", "distance_to_the_next_valence_band_of_its_spin_eV": 0.0, "distance_to_the_valence_top_of_the_other_spin_eV": 0.0}, "ground_state": {"method": "r²SCAN", "program": "dft", "energy_above_hull_meV_per_atom": 105, "magnetic_order": "ferrimagnetic"}, "notes_on_the_results": {"notes": ["HSE06 puts the conduction bottom at M, so the electrons' masses may differ from these.", "The gap of these bands, 0.19 eV, is well under HSE06's, 1.10, but HSE06 can overstate the gaps of such compounds, so either may be the nearer.", "The real crystal may be a metal, without these band edges.", "The remaining notes are on the crystal's structure and ground state.", "The crystal's relaxation moved far from the starting structure.", "Its volume ends 6% larger than in the measured structure from which it began, which is beyond the usual error."]}, "run_times": {"this_property": ["r²SCAN single point with band energies, 9 runs (45 atoms, 50 k-points, spin-polarised): from 72 s (bands at 14 k-points) to 11 min (bands at 160 k-points) on 16 vCPUs (AMD EPYC), summing to 67 min.", "BoltzTraP2, band interpolation and Boltzmann transport (45 atoms, 36 bands, 385 irreducible k-points): 14 s on 4 vCPUs (AMD EPYC).", "Together these used 18 vCPU-hours."]}}